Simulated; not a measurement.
{"formula": "Mn6Zn2CN", "space_group": "P4/mmm", "property": "electric field gradients and quadrupole couplings", "method": {"name": "r²SCAN", "program": "dft", "known_error": "In our tests on 74 crystals, none a known magnet or with a U, 83 quadrupole couplings lay typically 10% from the measured ones, but small ones can be far off, and in four salts with nearly degenerate d orbitals Fe's Mössbauer splittings were mostly 1.6 to 3 times too large."}, "notes": ["The gradients are for atoms at rest. Vzz is the tensor's principal value of largest size. A coupling is the size of eQVzz/h, for the isotope's tabulated quadrupole moment Q (Stone, IAEA, INDC(NDS)-0833, 2021). A site's number counts its element's sites in the structure's order.", "The gradients are those of the magnetic state, whose order, uneven filling of the orbitals or slight distortion can give a site a gradient or an asymmetry that the structure's symmetry forbids. Where it makes a site's atoms differ, the largest is given. An NQR line leaves out the hyperfine field of that order, which would split it.", "The remaining notes are on the crystal's structure and ground state.", "r²SCAN can give a metal moments that are too large, or that the real one lacks, and can choose the wrong order.", "r²SCAN's large moments on Mn made several metals' volumes over 5% too large in our tests."], "caution": "Some of these results are doubtful; see the notes after them.", "values": {"sites": {"Mn1": {"Vzz_1e21_V_per_m2": -7.64, "asymmetry": 0.23, "Vzz_axis": "at right angles to c (towards a neighbouring N)", "isotope": "55Mn", "quadrupole_coupling_size_MHz": 61.0, "highest_NQR_line_MHz": 18.1}, "Mn2": {"Vzz_1e21_V_per_m2": -8.83, "asymmetry": 0.1, "Vzz_axis": "at right angles to c (towards a neighbouring C)", "isotope": "55Mn", "quadrupole_coupling_size_MHz": 70.5, "highest_NQR_line_MHz": 21.1}, "Mn3": {"Vzz_1e21_V_per_m2": -8.35, "asymmetry": 0.0, "Vzz_axis": "along c (along its bonds to C and N)", "isotope": "55Mn", "quadrupole_coupling_size_MHz": 66.6, "highest_NQR_line_MHz": 20.0}, "Zn": {"Vzz_1e21_V_per_m2": 1.17, "asymmetry": 0.0, "isotope": "67Zn", "quadrupole_coupling_size_MHz": 3.45, "highest_NQR_line_MHz": 1.03}, "C": {"Vzz_1e21_V_per_m2": 0.07, "asymmetry": 0.0}, "N": {"Vzz_1e21_V_per_m2": -0.68, "asymmetry": 0.0, "isotope": "14N", "quadrupole_coupling_size_MHz": 0.338, "highest_NQR_line_MHz": 0.253}}}, "structure": {"cell": {"a": 3.991, "c": 7.864}, "sites": [["Mn", "2e", 0, 0.5, 0.5], ["Mn", "2f", 0, 0.5, 0], ["Mn", "2g", 0, 0, 0.2505], ["Zn", "2h", 0.5, 0.5, 0.2379], ["C", "1a", 0, 0, 0], ["N", "1b", 0, 0, 0.5]], "relaxed_in": "r²SCAN", "starting_structure": "a calculated one from the Materials Project"}, "ground_state": {"method": "r²SCAN", "program": "dft", "energy_above_hull_meV_per_atom": 0, "magnetic_order": "ferrimagnetic", "kind_of_order_is_decided_in_this_method": false}, "notes_on_the_results": {"notes": ["By Löwdin's projections, Mn1's d orbitals hold 5.62 electrons, and dxy + dx²−y² − (dxz + dyz)/2 − dz² is +0.10, with z along the axis of Vzz; Mn2's d orbitals hold 5.74 electrons, and dxy + dx²−y² − (dxz + dyz)/2 − dz² is +0.06, with z along the axis of Vzz; Mn3's d orbitals hold 5.68 electrons, and dxy + dx²−y² − (dxz + dyz)/2 − dz² is +0.09, with z along the axis of Vzz. These counts move charge from anions to cations, so they compare only between sites with like neighbours, and to about 0.03 electron. A positive imbalance makes Vzz more positive, but uneven p orbitals, which aren't counted, often outweigh it.", "At Zn, C and N, a coarser mesh of k-points may change the gradient by up to a quarter, or by 0.04 × 10²¹ V/m² where it is small.", "The remaining notes are on the crystal's structure and ground state.", "The magnetic order is undecided, since the lowest states are too close to rank with confidence."]}, "run_times": {"this_property": ["r²SCAN single point with electric field gradients, 2 runs (10 atoms, spin-polarised): 40 s (1,452 k-points) and 60 s (3,150 k-points) on 16 vCPUs (AMD EPYC).", "r²SCAN single point (10 atoms, 784 k-points, spin-polarised): 28 s on 16 vCPUs (AMD EPYC).", "Together these used 34 vCPU-minutes."]}}